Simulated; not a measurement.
{"formula": "CoMnGaSe4", "space_group": "P4_122", "property": "magnetic ground state among collinear orders", "method": {"name": "r²SCAN", "program": "dft", "known_error": "On metals of V to Ni other than oxides and halides in our tests, it told rightly whether a magnet has a net moment or is an antiferromagnet in 82 of 96, made strong magnets' net moments 14% too large on average, and gave moments to 13 of 22 that have no magnetic order. Its competing phases and elements may have used any of our builds. Put on one zero, their energies agreed within 0.13 meV per atom in nine of ten, but about one magnetic run in fifty ended in another state."}, "notes": ["The moments are spins alone, and a site's is that within a sphere whose radius is about 0.4 of its atom's shortest bond.", "A label such as Se1 counts that element's sites, in the structure's order.", "The polarisation is averaged over about 0.1 eV.", "r²SCAN can give a metal moments that are too large, or that the real one lacks, and can choose the wrong order."], "caution": "Some of these results are doubtful; see the notes after them.", "values": {"magnetic_order": "ferromagnetic", "kind_of_order_is_decided_in_this_method": true, "net_moment_μB_per_formula_unit": 5.0, "magnetisation_T": 0.41, "site_moments_μB": {"Co": 0.64, "Mn": 4.19, "Ga": 0.05, "Se1": -0.05}, "spin_polarisation_at_fermi_level_percent": 100, "whole_band_gap_of_the_insulating_spin_eV": 1.12, "list_of_orders": [{"order": "parallel spins", "energy_meV_per_magnetic_atom": 0}, {"order": "spins opposed in all of the Co–Co pairs at 3.64 Å, all of the Mn–Mn pairs at 3.65 Å and none at 6.41 Å (0.3 μB on Co)", "energy_meV_per_magnetic_atom": 12.4}, {"order": "spins opposed in all of the Mn–Mn pairs at 3.65 Å and all at 6.41 Å (no moment on Co)", "energy_meV_per_magnetic_atom": 14.6}]}, "structure": {"cell": {"a": 7.467, "c": 10.321}, "sites": [["Co", "4a", 0, 0.2434, 0], ["Mn", "4b", 0.5, 0.255, 0], ["Ga", "4c", 0.2404, 0.2404, 0.375], ["Se", "8d", 0.0243, 0.2365, 0.7666], ["Se", "8d", 0.2338, 0.4791, 1.0025]], "relaxed_in": "r²SCAN", "starting_structure": "a calculated one from the Open Quantum Materials Database"}, "ground_state": {"method": "r²SCAN", "program": "dft", "energy_above_hull_meV_per_atom": 67}, "notes_on_the_results": {"notes": ["By their coarse meshes of k-points, the list's energies can be several meV off.", "This is the lowest state found from 19 collinear starts. The list's distances and energies, per Co or Mn atom, are from rougher runs with fewer k-points, on the structure relaxed from parallel spins. With the two compared states relaxed and with the full k-points, the best other state lies 9.3 meV per Co or Mn atom higher. The list leaves out further states, from +16.3 up.", "It is a half-metal, with its gap in the minority spin.", "The ground state's bands, in r²SCAN, touch or overlap only slightly, and that functional can close a real gap."]}}